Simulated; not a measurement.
{"formula": "YScTi2Ge2", "space_group": "P4mm", "property": "a calculation that gave no result", "of": {"calculation": "magnetocrystalline anisotropy", "settings": {"functional": "r2SCAN", "self-consistent": false}}, "method": {"name": "magnetocrystalline anisotropy, for the crystal as relaxed in r²SCAN", "program": "dft"}, "notes": ["The remaining notes are on the crystal's structure and ground state.", "r²SCAN can give a metal moments that are too large, or that the real one lacks, and can choose the wrong order."], "structure": {"cell": {"a": 3.978, "c": 7.55}, "sites": [["Y", "1a", 0, 0, 0], ["Sc", "1b", 0.5, 0.5, 0.3071], ["Ti", "2c", 0.5, 0, 0.6427], ["Ge", "1a", 0, 0, 0.3944], ["Ge", "1b", 0.5, 0.5, 0.8931]], "relaxed_in": "r²SCAN", "starting_structure": "a calculated one from the Open Quantum Materials Database"}, "ground_state": {"method": "r²SCAN", "program": "dft", "energy_above_hull_meV_per_atom": 13, "magnetic_order": "antiferromagnetic"}, "notes_on_the_results": {"notes": ["The anisotropy is not settled, since the spins' response to spin–orbit coupling could not be solved."]}, "run_times": {"this_calculation": ["r²SCAN single point with force-theorem magnetic anisotropy, stopped by an error (12 atoms, 200 k-points, spin-polarised): 72 s on 16 vCPUs (AMD EPYC)."]}}